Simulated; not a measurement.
{"formula": "C12H8FN3", "space_group": "P-1", "property": "relaxed structure and formation energy", "method": {"name": "r²SCAN+rVV10", "program": "dft", "known_error": "On molecular and organic crystals with hydrogen in our tests, none with a Hubbard U, it put 14 formation energies 0.1 eV per atom below their measured enthalpies, and made volumes 5% too small, on average. Its competing phases and elements may have used any of our builds. Put on one zero, their energies agreed within 0.13 meV per atom in nine of ten, but about one magnetic run in fifty ended in another state."}, "notes": ["The hull is built from a list of measured and predicted phases of these elements, in the same method. Most of those were relaxed by a learned potential and then loosely by DFT, which in a few left the potential's cell as it was.", "The formation energy leaves out zero-point energy, which matters with so much hydrogen.", "The cohesive energy is relative to free atoms, and not to free molecules.", "An organic compound can lie far above the hull and still keep, since its bonds change only over high barriers.", "The groups are judged by their atoms' distances, and leave out bonds to metals.", "A label such as C1 counts that element's sites, in the structure's order.", "The formation energy is relative to graphite, H₂ molecules, N₂ molecules and F₂ molecules.", "Our list of phases has no other structure of this formula, so none was compared.", "In a crystal of molecules, the gap in r²SCAN+rVV10 was typically 35 to 45% narrower than by G₀W₀ in our tests."], "structure": {"cell": {"a": 6.677, "b": 6.936, "c": 11.072, "alpha": 79, "beta": 82.51, "gamma": 63.79}, "sites": [["C", "2i", 0.0234, 0.2056, 0.1298], ["C", "2i", 0.0248, 0.1979, 0.3813], ["C", "2i", 0.0801, 0.2164, 0.0041], ["C", "2i", 0.1447, 0.8293, 0.6689], ["C", "2i", 0.1486, 0.8258, 0.7931], ["C", "2i", 0.1948, 0.2276, 0.3086], ["C", "2i", 0.1947, 0.2325, 0.1808], ["C", "2i", 0.3209, 0.6661, 0.2441], ["C", "2i", 0.3833, 0.2753, 0.8746], ["C", "2i", 0.4001, 0.2895, 0.6703], ["C", "2i", 0.4084, 0.6756, 0.3485], ["C", "2i", 0.4272, 0.689, 0.1294], ["H", "2i", 0.0081, 0.2024, 0.9266], ["H", "2i", 0.0214, 0.193, 0.48], ["H", "2i", 0.1707, 0.6402, 0.2524], ["H", "2i", 0.2738, 0.8549, 0.607], ["H", "2i", 0.2802, 0.8451, 0.8301], ["H", "2i", 0.3251, 0.2458, 0.3475], ["H", "2i", 0.3336, 0.6575, 0.44], ["H", "2i", 0.3696, 0.6769, 0.0457], ["N", "2i", 0.2683, 0.2487, 0.9881], ["N", "2i", 0.2957, 0.2645, 0.776], ["N", "2i", 0.3434, 0.259, 0.0931], ["F", "2i", 0.3095, 0.2785, 0.5716]], "relaxed_in": "r²SCAN+rVV10", "before_relaxation": {"source": "a measured one from the Crystallography Open Database", "space_group": "P-1", "cell": {"a": 6.729, "b": 7.092, "c": 11.219, "alpha": 78.89, "beta": 82.26, "gamma": 64.16}, "sites": [["C", "2i", 0.025, 0.2071, 0.1293], ["C", "2i", 0.0273, 0.198, 0.378], ["C", "2i", 0.0799, 0.2184, 0.0051], ["C", "2i", 0.1428, 0.8284, 0.6713], ["C", "2i", 0.1468, 0.8244, 0.7937], ["C", "2i", 0.195, 0.2275, 0.3062], ["C", "2i", 0.195, 0.2326, 0.1785], ["C", "2i", 0.3239, 0.6677, 0.2441], ["C", "2i", 0.3825, 0.2758, 0.8748], ["C", "2i", 0.3993, 0.2879, 0.6736], ["C", "2i", 0.4113, 0.6782, 0.3463], ["C", "2i", 0.4294, 0.6895, 0.1302], ["H", "2i", 0.01, 0.205, 0.9425], ["H", "2i", 0.023, 0.193, 0.4681], ["H", "2i", 0.194, 0.645, 0.2515], ["H", "2i", 0.255, 0.851, 0.6162], ["H", "2i", 0.266, 0.839, 0.8249], ["H", "2i", 0.316, 0.246, 0.3376], ["H", "2i", 0.338, 0.663, 0.4269], ["H", "2i", 0.372, 0.679, 0.0595], ["N", "2i", 0.2672, 0.2497, 0.9877], ["N", "2i", 0.2937, 0.2644, 0.778], ["N", "2i", 0.3434, 0.2594, 0.0921], ["F", "2i", 0.3081, 0.2767, 0.5762]]}}, "values": {"formation_energy_eV_per_atom": -0.041, "energy_above_hull_meV_per_atom": 285, "cohesive_energy_eV_per_atom": 5.31, "band_gap_eV": 2.56, "gap_is_direct": false, "least_direct_gap_eV": 2.58, "density_g_per_cm3": 1.57, "volume_Å3_per_atom": 9.4, "magnetic_order": "none", "covalent_groups_of_non_metals_per_formula_unit": {"C12H8FN3": 1}, "dimensions_of_bonding": 0, "is_polar": false, "nearest_neighbours_Å": {"C–H": 1.08, "C–N": 1.3, "C–F": 1.35, "N–N": 1.35, "C–C": 1.37}, "neighbours": {"C1": "3 C (1 at 1.39, 1 at 1.41 and 1 at 1.43 Å)", "C2, C4, C5, C6, C8, C11 and C12": "1 H at 1.08 to 1.09 Å and 2 C at 1.37 to 1.42 Å (C–C–C 116 to 122°)", "C3": "1 H at 1.08 Å, 1 N at 1.36 Å and 1 C at 1.39 Å (N–C–C 106°)", "C7": "1 N at 1.34 Å and 2 C at 1.41 and 1.43 Å", "C9": "2 N at 1.33 and 1.41 Å and 1 C at 1.39 Å", "C10": "1 N at 1.30 Å, 1 F at 1.35 Å and 1 C at 1.39 Å", "H1, H2, H3, H4, H5, H6, H7 and H8": "1 C at 1.08 to 1.09 Å", "N1": "1 N at 1.35 Å and 2 C at 1.36 and 1.41 Å", "N2": "2 C at 1.30 and 1.33 Å (116° apart)", "N3": "1 C at 1.34 Å and 1 N at 1.35 Å (C–N–N 104°)", "F": "1 C at 1.35 Å"}, "lowest_mixture_of_other_formulas": [{"formula": "C", "share_of_atoms": 0.479}, {"formula": "NH4F·NH3", "space_group": "Pca2_1", "share_of_atoms": 0.417, "formation_energy_eV_per_atom": -0.725, "structure_is_from": "the Materials Project"}, {"formula": "C3H6N6", "space_group": "P2_1/c", "share_of_atoms": 0.104, "formation_energy_eV_per_atom": -0.23}], "energy_above_that_mixture_meV_per_atom": 285}, "measured": ["Measured at 120 K: a = 6.729 Å, b = 7.092 Å, c = 11.219 Å, α = 78.89°, β = 82.26° and γ = 64.16° (Santoro et al., Inorganic chemistry, 2015; COD 4342117). The relaxed volume is 4.5% smaller. In the measured cell, the relaxed fractional coordinates put every atom but H within 0.06 Å of its measured place, and every H within 0.19 Å. A measured place of H is often rough, above all where it was found with X-rays, which hardly see H and put it too near the atom that it is bonded to.", "Measured: volume 9.83 Å³/atom (120 K, diffraction)."], "notes_on_the_results": {"notes": ["DFT reaches this structure both by itself and after a learned potential has taken the relaxation's first steps. No distortion of lower symmetry was looked for, except any that an order of spins or orbitals brings, so the crystal may be unstable against one.", "The strongest bonds, judged by their lengths, form separate C₁₂H₈N₃F groups, and the shortest contact between those is H–H at 2.26 Å. Between atoms other than H it is C–F at 3.22 Å.", "No moments survive from a start with parallel spins.", "The band gap is indirect, from a point near k = (0.22, 0.06, 0.25) to the zone-boundary point k = (0, 0, 0.5). At their nearest, the two edges' k-points lie 0.27 Å⁻¹ apart. The least direct gap lies at the zone-boundary point k = (0, 0, 0.5). Here k is in the reciprocal axes of the conventional cell."]}, "run_times": {"relaxation_and_ground_state": ["The learned potential PET-MAD, first guess at the structure, which DFT may not use (48 atoms): 53 s on 4 vCPUs (AMD EPYC).", "r²SCAN+rVV10 single point, 2 runs (48 atoms, spin-polarised): 17 s (24 k-points) and 20 s (18 k-points) on 16 vCPUs (Intel Xeon).", "r²SCAN+rVV10 relaxation, 4 runs (48 atoms): from 13 s (24 k-points, 2 steps) to 37 s (18 k-points, 13 steps) on 16 vCPUs (Intel Xeon), summing to 1.8 min.", "r²SCAN+rVV10 single point with band energies, 2 runs (48 atoms, 24 k-points): 24 s (bands at 22 k-points) and 46 s (bands at 88 k-points) on 16 vCPUs (Intel Xeon).", "Together these used 61 vCPU-minutes."]}}